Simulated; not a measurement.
{"formula": "Ba2AgCuSe2F2", "space_group": "P-4m2", "property": "phonon spectrum", "method": {"name": "harmonic phonons by finite displacements in r²SCAN", "program": "Our DFT code for the forces and phonopy 4.13 for the interpolation, with our own scripts for the force constants and sums", "known_error": "In our tests of r²SCAN, 11 of 136 crystals with a measured structure had an imaginary mode, and in 7 crystals whose lowest mode was at 20i to 73i cm⁻¹, VASP's lay within 9 cm⁻¹ of it."}, "notes": ["The force constants are from frozen waves at 8 distinct wavevectors, on a superlattice that is at least 12 Å across.", "The LO–TO splitting is from Born charges and ε∞ found by perturbation theory in our DFT code with r²SCAN.", "The optical frequencies at Γ are without the shift of the longitudinal modes.", "The zone's boundary is listed only where a wave doubles the cell.", "The dispersion's lines are in the reciprocal axes of the conventional cell, and run from Γ up to the wave that doubles the primitive cell. A point with * is interpolated, which is least sure for the lowest branches, and can make a real mode imaginary. At ζ = 0 the longitudinal modes have their shift for that direction.", "A negative frequency is an imaginary one.", "The remaining notes are on the crystal's structure and ground state.", "r²SCAN puts Cu's and Ag's filled d levels too high, so such a compound's gap is typically 0.6 to 1.1 eV too narrow, and can close."], "caution": "Some of these results are doubtful; see the notes after them.", "structure": {"cell": {"a": 4.302, "c": 9.312}, "sites": [["Ag", "1a", 0, 0, 0], ["Ba", "2g", 0, 0.5, 0.3354], ["Cu", "1b", 0.5, 0.5, 0], ["Se", "2g", 0, 0.5, 0.8316], ["F", "1c", 0.5, 0.5, 0.5], ["F", "1d", 0, 0, 0.5]], "relaxed_in": "r²SCAN", "starting_structure": "a calculated one from the Open Quantum Materials Database"}, "values": {"has_imaginary_modes": true, "most_imaginary_frequency_cm-1": -24, "most_imaginary_at": "Z", "highest_frequency_cm-1": 344, "optical_frequencies_at_gamma_cm-1": [-8, -8, 35, 35, 59, 79, 79, 81, 93, 93, 125, 126, 160, 160, 164, 203, 203, 207, 254, 254, 270], "highest_longitudinal_frequency_at_gamma_cm-1": 344, "frequencies_at_zone_boundary_cm-1": {"Z": [-24, -24, 30, 30, 45, 45, 52, 60, 64, 64, 66, 97, 97, 130, 156, 159, 160, 160, 203, 203, 206, 254, 254, 344], "R": [23, 27, 37, 48, 50, 60, 69, 73, 75, 75, 77, 115, 134, 137, 137, 155, 157, 179, 219, 220, 229, 229, 258, 258], "X": [24, 24, 37, 44, 53, 58, 70, 75, 76, 78, 82, 113, 132, 136, 137, 155, 157, 179, 220, 220, 229, 229, 257, 258], "M": [27, 27, 36, 48, 48, 58, 85, 85, 89, 94, 112, 123, 133, 141, 152, 152, 172, 177, 187, 187, 212, 213, 287, 287], "A": [29, 29, 36, 47, 47, 58, 84, 84, 91, 93, 106, 132, 133, 136, 152, 152, 174, 176, 187, 187, 213, 213, 287, 287]}, "dispersion_cm-1": {"(ζ, 0, 0)": {"ζ = 0": [-8, 0, 0, 0, 32, 35, 37, 59, 79, 81, 84, 93, 110, 125, 126, 160, 164, 165, 203, 207, 246, 254, 254, 270], "ζ = 1/8*": [7, 16, 22, 33, 37, 39, 43, 59, 74, 78, 92, 95, 110, 125, 130, 159, 160, 168, 205, 207, 248, 250, 252, 267], "ζ = 1/4*": [16, 33, 36, 39, 45, 46, 56, 67, 73, 78, 88, 105, 117, 127, 136, 156, 158, 174, 209, 210, 239, 247, 252, 264], "ζ = 3/8*": [22, 29, 37, 42, 54, 58, 61, 66, 76, 82, 88, 108, 128, 132, 137, 156, 156, 178, 213, 219, 228, 239, 255, 261], "ζ = 1/2": [24, 24, 37, 44, 53, 58, 70, 75, 76, 78, 82, 113, 132, 136, 137, 155, 157, 179, 220, 220, 229, 229, 257, 258]}, "(ζ, ζ, 0)": {"ζ = 0": [-8, 0, 0, 0, 32, 35, 37, 59, 79, 81, 84, 93, 110, 125, 126, 160, 164, 165, 203, 207, 246, 254, 254, 270], "ζ = 1/12*": [-15, 18, 28, 29, 38, 40, 40, 58, 73, 84, 87, 97, 110, 127, 128, 160, 161, 167, 202, 207, 250, 250, 252, 268], "ζ = 1/8*": [-9, 26, 33, 35, 40, 47, 51, 58, 70, 87, 90, 99, 110, 129, 129, 157, 163, 169, 201, 208, 246, 248, 254, 268], "ζ = 1/4": [23, 30, 38, 40, 44, 58, 65, 71, 85, 98, 102, 103, 117, 132, 139, 153, 168, 173, 196, 210, 225, 234, 268, 275], "ζ = 3/8*": [25, 31, 32, 44, 45, 59, 76, 85, 86, 96, 110, 120, 132, 133, 148, 152, 172, 175, 190, 199, 212, 220, 282, 284], "ζ = 1/2": [27, 27, 36, 48, 48, 58, 85, 85, 89, 94, 112, 123, 133, 141, 152, 152, 172, 177, 187, 187, 212, 213, 287, 287]}, "(0, 0, ζ)": {"ζ = 0": [-8, -8, 0, 0, 0, 35, 35, 64, 79, 79, 90, 93, 93, 126, 149, 160, 160, 164, 203, 203, 207, 254, 254, 344], "ζ = 1/8*": [-17, -17, 15, 18, 18, 35, 35, 64, 77, 77, 87, 94, 94, 127, 150, 160, 160, 163, 203, 203, 207, 254, 254, 344], "ζ = 1/4*": [-21, -21, 26, 26, 29, 37, 37, 64, 72, 72, 80, 96, 96, 128, 152, 160, 160, 162, 203, 203, 207, 254, 254, 344], "ζ = 3/8*": [-23, -23, 29, 29, 42, 42, 43, 64, 67, 67, 71, 97, 97, 130, 154, 160, 160, 160, 203, 203, 206, 254, 254, 344], "ζ = 1/2": [-24, -24, 30, 30, 45, 45, 52, 60, 64, 64, 66, 97, 97, 130, 156, 159, 160, 160, 203, 203, 206, 254, 254, 344]}}, "density_of_states": {"bin_width_cm-1": 20, "percent_of_modes": [1, 13, 12, 9, 10, 5, 10, 7, 7, 2, 8, 5, 4, 5, 1, 0, 0, 0], "percent_imaginary": 0.4}, "mean_frequency_cm-1": null, "zero_point_energy_meV_per_atom": null, "vibrational_entropy_J_per_K_mol_atoms": null, "isochoric_heat_capacity_J_per_K_mol_atoms": null}, "ground_state": {"method": "r²SCAN", "program": "our DFT code", "energy_above_hull_meV_per_atom": 27, "magnetic_order": "none"}, "notes_on_the_results": {"notes": ["There are imaginary modes at 2 of the 8 wavevectors that were calculated. The lowest calculated mode is 24i cm⁻¹ at Z. It has 29% of its kinetic energy on Ag, 27% on Cu, 22% on Se and 20% on Ba, and moves the atoms mostly perpendicular to c. Cu moves furthest. So the crystal would probably distort at 0 K, unless zero-point motion prevents it. Heat can make such a structure stable, which harmonic phonons can't show.", "The sums over the modes don't count as values, since they need every mode to be real. With every imaginary mode, which is 0.4% of all, taken as a real one of the same size, the sums over the zone give a mean frequency of 126 cm⁻¹, a zero-point energy of 23.5 meV per atom, and at 298 K an entropy of 43.6 and a heat capacity of 23.9 J/(K·mol of atoms). The lowest gap in the spectrum runs from 179 to 187 cm⁻¹."]}, "run_times": {"this_property": ["Our DFT code, r²SCAN single point, 13 runs (8 atoms, 128 k-points): 11 to 23 s each on 4 vCPUs, summing to 4.3 min.", "Our DFT code, r²SCAN single point, 40 runs: from 11 s (16 atoms, 64 k-points) to 32 s (32 atoms, 32 k-points) on 16 vCPUs, summing to 13 min.", "Our DFT code, r²SCAN DFPT permittivity and Born charges with their ground state (8 atoms, 100 k-points, further k-points of its own for the field's response): 62 s on 4 vCPUs (Intel Xeon).", "phonopy, phonon spectrum and thermal properties from given force constants (8 atoms): 2 s on 4 vCPUs (Intel Xeon).", "phonopy, phonon density of states from given force constants (8 atoms): 2 s on 4 vCPUs (Intel Xeon).", "phonopy, phonon dispersion from given force constants (8 atoms): 2 s on 4 vCPUs (Intel Xeon).", "Together these used 3.8 vCPU-hours."]}}